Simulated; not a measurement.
{"formula": "Ca2Ta2O7", "space_group": "C2", "property": "permittivity and refractive index", "units": {}, "notes": ["The starting structure is a measured one from the Crystallography Open Database, with 154 atoms in the primitive cell.", "A method without structure_from relaxed the crystal itself. Its time sums all of its runs on this crystal, with any search of magnetic orders. A method with structure_from starts from that ground state, whose runs its time leaves out, and so does one with relaxed_again_from, which then relaxes the crystal by its own method. Runs on elements and free atoms, which many crystals share, are mostly left out too. Machines differ, so like runs' times can differ severalfold. K-points are counted before symmetry."], "caution": "Some of these results are doubtful; see the notes after them.", "calculated": {"the local density approximation": [{"method": "LDA", "program": "dft", "structure_from": "LDA", "calculation": "the dielectric response", "qualified_as": {"refractive index": "of the electrons alone, at long wavelengths", "birefringence": "of the electrons alone, at long wavelengths; in size"}, "caution": "Some of these results are doubtful; see the notes after them.", "values": {"electronic permittivity": 4.75, "refractive index": 2.18, "birefringence": 0.0116}, "details": {"electronic permittivity": "a mean over directions, with 4.76 along a, 4.76 across it in the plane of a and b, and 4.72 normal to that of the calculated C2 cell", "refractive index": "a mean over directions, with 2.18 along a, 2.18 across it in the plane of a and b, and 2.17 normal to that of the calculated C2 cell"}, "vCPU_hours": 68, "longest_run": "LDA DFPT Γ-point phonons, permittivity and Born charges with their ground state (154 atoms, 12 k-points, further k-points of its own for the field's response): 4.3 h on 16 vCPUs (AMD EPYC)", "notes_on_the_results": {"notes": ["A vibration at Γ is imaginary, at 67i cm⁻¹, so in LDA the crystal would distort, unless zero-point motion or heat holds it."]}}], "GGAs": [{"method": "BLYP", "program": "dft", "structure_from": "BLYP", "calculation": "the dielectric response", "qualified_as": {"refractive index": "of the electrons alone, at long wavelengths", "birefringence": "of the electrons alone, at long wavelengths; in size"}, "caution": "Some of these results are doubtful; see the notes after them.", "values": {"electronic permittivity": 4.58, "refractive index": 2.14, "birefringence": 0.0197}, "details": {"electronic permittivity": "a mean over directions, with 4.61 along a, 4.59 across it in the plane of a and b, and 4.53 normal to that of the calculated C2 cell", "refractive index": "a mean over directions, with 2.15 along a, 2.14 across it in the plane of a and b, and 2.13 normal to that of the calculated C2 cell"}, "vCPU_hours": 144, "longest_run": "BLYP DFPT Γ-point phonons, permittivity and Born charges with their ground state (154 atoms, 9 k-points, further k-points of its own for the field's response): 9.0 h on 16 vCPUs (Intel Xeon)", "notes_on_the_results": {"notes": ["The static permittivity is too unsure to count as a result. A polar vibration, at 30i cm⁻¹, is too near zero to tell whether the crystal would distort, since for such a vibration a real frequency under 60 cm⁻¹ can't be told from an imaginary one."]}}, {"method": "PBE", "program": "dft", "structure_from": "PBE", "calculation": "the dielectric response", "qualified_as": {"refractive index": "of the electrons alone, at long wavelengths", "birefringence": "of the electrons alone, at long wavelengths; in size"}, "caution": "Some of these results are doubtful; see the notes after them.", "values": {"electronic permittivity": 4.64, "refractive index": 2.15, "birefringence": 0.0152}, "details": {"electronic permittivity": "a mean over directions, with 4.67 along a, 4.65 across it in the plane of a and b, and 4.6 normal to that of the calculated C2 cell", "refractive index": "a mean over directions, with 2.16 along a, 2.16 across it in the plane of a and b, and 2.15 normal to that of the calculated C2 cell"}, "vCPU_hours": 324, "longest_run": "PBE DFPT Γ-point phonons, permittivity and Born charges with their ground state (154 atoms, 9 k-points, 16-point k-mesh for the field's response in a reduced basis): 10 h on 32 vCPUs (AMD EPYC)", "notes_on_the_results": {"notes": ["A vibration at Γ is imaginary, at 37i cm⁻¹, so in PBE the crystal would distort, unless zero-point motion or heat holds it."]}}, {"method": "PBEsol", "program": "dft", "structure_from": "PBEsol", "calculation": "the dielectric response", "qualified_as": {"refractive index": "of the electrons alone, at long wavelengths", "birefringence": "of the electrons alone, at long wavelengths; in size"}, "caution": "Some of these results are doubtful; see the notes after them.", "values": {"electronic permittivity": 4.72, "refractive index": 2.17, "birefringence": 0.0143}, "details": {"electronic permittivity": "a mean over directions, with 4.74 along a, 4.73 across it in the plane of a and b, and 4.68 normal to that of the calculated C2 cell", "refractive index": "a mean over directions, with 2.18 along a, 2.18 across it in the plane of a and b, and 2.16 normal to that of the calculated C2 cell"}, "vCPU_hours": 99, "longest_run": "PBEsol DFPT Γ-point phonons, permittivity and Born charges with their ground state (154 atoms, 9 k-points, further k-points of its own for the field's response): 6.2 h on 16 vCPUs (AMD EPYC)", "notes_on_the_results": {"notes": ["A vibration at Γ is imaginary, at 54i cm⁻¹, so in PBEsol the crystal would distort, unless zero-point motion or heat holds it."]}}, {"method": "revPBE", "program": "dft", "structure_from": "revPBE", "calculation": "the dielectric response", "qualified_as": {"refractive index": "of the electrons alone, at long wavelengths", "birefringence": "of the electrons alone, at long wavelengths; in size"}, "caution": "Some of these results are doubtful; see the notes after them.", "values": {"electronic permittivity": 4.59, "refractive index": 2.14, "birefringence": 0.0196}, "details": {"electronic permittivity": "a mean over directions, with 4.62 along a, 4.61 across it in the plane of a and b, and 4.54 normal to that of the calculated C2 cell", "refractive index": "a mean over directions, with 2.15 along a, 2.15 across it in the plane of a and b, and 2.13 normal to that of the calculated C2 cell"}, "vCPU_hours": 106, "longest_run": "revPBE DFPT Γ-point phonons, permittivity and Born charges with their ground state (154 atoms, 9 k-points, further k-points of its own for the field's response): 6.6 h on 16 vCPUs (AMD EPYC)", "notes_on_the_results": {"notes": ["The static permittivity is too unsure to count as a result. A polar vibration, at 28i cm⁻¹, is too near zero to tell whether the crystal would distort, since for such a vibration a real frequency under 60 cm⁻¹ can't be told from an imaginary one."]}}, {"method": "RPBE", "program": "dft", "structure_from": "RPBE", "calculation": "the dielectric response", "qualified_as": {"refractive index": "of the electrons alone, at long wavelengths", "birefringence": "of the electrons alone, at long wavelengths; in size"}, "caution": "Some of these results are doubtful; see the notes after them.", "values": {"electronic permittivity": 4.57, "refractive index": 2.14, "birefringence": 0.0202}, "details": {"electronic permittivity": "a mean over directions, with 4.61 along a, 4.59 across it in the plane of a and b, and 4.52 normal to that of the calculated C2 cell", "refractive index": "a mean over directions, with 2.15 along a, 2.14 across it in the plane of a and b, and 2.13 normal to that of the calculated C2 cell"}, "vCPU_hours": 157, "longest_run": "RPBE DFPT Γ-point phonons, permittivity and Born charges with their ground state (154 atoms, 9 k-points, further k-points of its own for the field's response): 9.8 h on 16 vCPUs (Intel Xeon)", "notes_on_the_results": {"notes": ["The static permittivity is too unsure to count as a result. A polar vibration, at 26i cm⁻¹, is too near zero to tell whether the crystal would distort, since for such a vibration a real frequency under 60 cm⁻¹ can't be told from an imaginary one."]}}], "GGAs with dispersion forces": [{"method": "PBE+D3", "program": "The DFT code and perhaps", "structure_from": "PBE+D3", "calculation": "the dielectric response", "qualified_as": {"refractive index": "of the electrons alone, at long wavelengths", "birefringence": "of the electrons alone, at long wavelengths; in size"}, "values": {"electronic permittivity": 4.66, "refractive index": 2.16, "birefringence": 0.0124}, "details": {"electronic permittivity": "a mean over directions, with 4.68 along a, 4.67 across it in the plane of a and b, and 4.62 normal to that of the calculated C2 cell", "refractive index": "a mean over directions, with 2.16 along a, 2.16 across it in the plane of a and b, and 2.15 normal to that of the calculated C2 cell"}, "vCPU_hours": 655, "longest_run": "PBE+D3 DFPT Γ-point phonons, permittivity and Born charges with their ground state, unfinished (154 atoms, 9 k-points): 20 h on 32 vCPUs (Intel Xeon)"}, {"method": "revPBE+D3", "program": "dft", "structure_from": "revPBE+D3", "calculation": "the dielectric response", "qualified_as": {"refractive index": "of the electrons alone, at long wavelengths", "birefringence": "of the electrons alone, at long wavelengths; in size"}, "caution": "Some of these results are doubtful; see the notes after them.", "values": {"electronic permittivity": 4.62, "refractive index": 2.15, "birefringence": 0.0157}, "details": {"electronic permittivity": "a mean over directions, with 4.65 along a, 4.64 across it in the plane of a and b, and 4.58 normal to that of the calculated C2 cell", "refractive index": "a mean over directions, with 2.16 along a, 2.15 across it in the plane of a and b, and 2.14 normal to that of the calculated C2 cell"}, "vCPU_hours": 98, "longest_run": "revPBE+D3 DFPT Γ-point phonons, permittivity and Born charges with their ground state (154 atoms, 9 k-points, further k-points of its own for the field's response): 6.1 h on 16 vCPUs (AMD EPYC)", "notes_on_the_results": {"notes": ["The static permittivity is too unsure to count as a result. A polar vibration, at 37i cm⁻¹, is too near zero to tell whether the crystal would distort, since for such a vibration a real frequency under 60 cm⁻¹ can't be told from an imaginary one."]}}], "meta-GGAs": [{"method": "r²SCAN", "program": "dft", "structure_from": "r²SCAN", "calculation": "the dielectric response", "qualified_as": {"refractive index": "of the electrons alone, at long wavelengths", "birefringence": "of the electrons alone, at long wavelengths; in size"}, "caution": "Some of these results are doubtful; see the notes after them.", "values": {"electronic permittivity": 4.3, "refractive index": 2.07, "birefringence": 0.0122}, "details": {"electronic permittivity": "a mean over directions, with 4.32 along a, 4.31 across it in the plane of a and b, and 4.27 normal to that of the calculated C2 cell", "refractive index": "a mean over directions, with 2.08 along a, 2.08 across it in the plane of a and b, and 2.07 normal to that of the calculated C2 cell"}, "vCPU_hours": 164, "longest_run": "r²SCAN DFPT Γ-point phonons, permittivity and Born charges with their ground state (154 atoms, 9 k-points, further k-points of its own for the field's response): 10 h on 16 vCPUs (Intel Xeon)", "notes_on_the_results": {"notes": ["The static permittivity is too unsure to count as a result. A polar vibration, at 37i cm⁻¹, is too near zero to tell whether the crystal would distort, since for such a vibration a real frequency under 60 cm⁻¹ can't be told from an imaginary one."]}}, {"method": "r²SCAN", "program": "dft", "structure_from": "r²SCAN+rVV10", "calculation": "the dielectric response", "qualified_as": {"refractive index": "of the electrons alone, at long wavelengths", "birefringence": "of the electrons alone, at long wavelengths; in size"}, "values": {"electronic permittivity": 4.31, "refractive index": 2.08, "birefringence": 0.0115}, "details": {"electronic permittivity": "a mean over directions, with 4.33 along a, 4.31 across it in the plane of a and b, and 4.28 normal to that of the calculated C2 cell", "refractive index": "a mean over directions, with 2.08 along a, 2.08 across it in the plane of a and b, and 2.07 normal to that of the calculated C2 cell"}, "vCPU_hours": 128, "longest_run": "r²SCAN+rVV10 finite-difference Γ-point phonons with their ground state (154 atoms, 12 k-points): 7.9 h on 16 vCPUs (AMD EPYC)", "notes_on_the_results": {"notes": ["A vibration at Γ is imaginary, at 35i cm⁻¹, so in r²SCAN+rVV10 the crystal would distort, unless zero-point motion or heat holds it."]}}, {"method": "r²SCAN", "program": "dft", "structure_from": "r²SCAN+D4", "calculation": "the dielectric response", "qualified_as": {"refractive index": "of the electrons alone, at long wavelengths", "birefringence": "of the electrons alone, at long wavelengths; in size"}, "caution": "Some of these results are doubtful; see the notes after them.", "values": {"electronic permittivity": 4.3, "refractive index": 2.07, "birefringence": 0.0117}, "details": {"electronic permittivity": "a mean over directions, with 4.32 along a, 4.31 across it in the plane of a and b, and 4.27 normal to that of the calculated C2 cell", "refractive index": "a mean over directions, with 2.08 along a, 2.08 across it in the plane of a and b, and 2.07 normal to that of the calculated C2 cell"}, "vCPU_hours": 87, "longest_run": "r²SCAN+D4 finite-difference Γ-point phonons with their ground state (154 atoms, 9 k-points): 5.4 h on 16 vCPUs (AMD EPYC)", "notes_on_the_results": {"notes": ["A vibration at Γ is imaginary, at 38i cm⁻¹, so in r²SCAN+D4 the crystal would distort, unless zero-point motion or heat holds it."]}}, {"method": "r²SCAN+D3", "program": "dft", "structure_from": "r²SCAN+D3", "calculation": "the dielectric response", "qualified_as": {"refractive index": "of the electrons alone, at long wavelengths", "birefringence": "of the electrons alone, at long wavelengths; in size"}, "caution": "Some of these results are doubtful; see the notes after them.", "values": {"electronic permittivity": 4.3, "refractive index": 2.07, "birefringence": 0.0115}, "details": {"electronic permittivity": "a mean over directions, with 4.32 along a, 4.31 across it in the plane of a and b, and 4.28 normal to that of the calculated C2 cell", "refractive index": "a mean over directions, with 2.08 along a, 2.08 across it in the plane of a and b, and 2.07 normal to that of the calculated C2 cell"}, "vCPU_hours": 105, "longest_run": "r²SCAN+D3 DFPT Γ-point phonons, permittivity and Born charges with their ground state (154 atoms, 12 k-points, further k-points of its own for the field's response): 6.6 h on 16 vCPUs (AMD EPYC)", "notes_on_the_results": {"notes": ["A vibration at Γ is imaginary, at 36i cm⁻¹, so in r²SCAN+D3 the crystal would distort, unless zero-point motion or heat holds it."]}}]}, "without_a_value": [{"methods": ["the dielectric response, on HSE06", "the dielectric response, on HSE06+D3", "the dielectric response, on PBE0", "the dielectric response, on B3LYP", "the dielectric response, on r²SCANh", "the dielectric response, on r²SCAN0"], "why": "Our set-up doesn't run it: With 154 atoms, and for its electrons, symmetry and gap, the cell is over our size limit for a permittivity."}, {"methods": ["the dielectric response, on HSEsol"], "why": "Our set-up doesn't run it: A permittivity needs an insulator, and this crystal has no gap, or almost none. That goes by its ground state in HSEsol, whose gap is unsettled, and not by the real crystal."}], "notes_on_the_results": {"notes_on_several_methods": [{"methods": ["LDA", "PBE", "PBEsol", "r²SCAN, on the structure from r²SCAN+rVV10", "r²SCAN, on the structure from r²SCAN+D4", "r²SCAN+D3"], "note": "The static permittivity is too unsure to count as a result."}]}}